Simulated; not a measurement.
{"formula": "MoB", "space_group": "I4_1/amd", "property": "Bader charges", "method": {"name": "r²SCAN, with Bader's analysis of the density", "program": "our DFT code", "known_error": "In our tests on over 100 crystals, our DFT code's and VASP's mean charges of an element differed by 0.01 e in the median, and by about 0.3 e at most, in perchlorates, where our DFT code's match a calculation with all the electrons."}, "notes": ["A Bader charge is not an oxidation state: in a salt it's usually smaller, and in an alloy it also counts how the atoms share the space.", "Our own script averages the atoms' charges, and gives any maximum of the density on a bond between two like atoms of a non-metal or metalloid to those atoms.", "Electrons between the atoms, as in an electride, count as an atom's unless the density has a maximum there."], "values": {"mean_charges_e": {"Mo": 0.75, "B": -0.75}, "mean_basin_volumes_Å3": {"Mo": 12.5, "B": 8.1}}, "structure": {"origin_choice": 2, "cell": {"a": 3.115, "c": 16.962}, "sites": [["Mo", "8e", 0, 0.25, 0.0718], ["B", "8e", 0, 0.25, 0.2196]], "relaxed_in": "r²SCAN", "starting_structure": "a measured one from the Crystallography Open Database"}, "ground_state": {"method": "r²SCAN", "program": "our DFT code", "energy_above_hull_meV_per_atom": 0, "magnetic_order": "none"}, "run_times": {"this_property": ["Our DFT code, r²SCAN single point with Bader charges (8 atoms, 1,024 k-points): 18 s on 4 vCPUs (Intel Xeon)."]}}